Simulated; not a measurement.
{"formula": "Li2O", "space_group": "Fm-3m", "property": "the gap and the moments in a hybrid functional", "method": {"name": "a hybrid functional, starting from the crystal as relaxed in r²SCAN", "program": "dft", "settings": {"hybrid": "r2SCAN0"}, "run_in": "r²SCAN0", "as_run": ["The DFT code calculated the crystal as relaxed in r²SCAN, with no atom moved, in r²SCAN0, which has 25% exact exchange at every range, with the rest of exchange and correlation from r²SCAN."], "in_general": "Bands and any moments are made self-consistent in the hybrid from the ground state's magnetic order, with atoms held and without spin–orbit coupling. The less a crystal screens, the more exact exchange it needs. In our tests against 125 nonmagnetic solids' measured gaps, HSE06 was mostly nearer where PBE0 gave under 5 eV, which averaged 0.5 too wide. PBE0 was nearer above. Beyond 6.5 eV both fell short. The DFT code gives the levels and the moments, and our own scripts find the band edges among them."}, "notes": ["The DFT code calculated the crystal as relaxed in r²SCAN, with no atom moved, in r²SCAN0, which has 25% exact exchange at every range, with the rest of exchange and correlation from r²SCAN."], "structure": {"cell": {"a": 4.573}, "sites": [["Li", "8c", 0.25, 0.25, 0.25], ["O", "4a", 0, 0, 0]], "relaxed_in": "r²SCAN", "starting_structure": "a measured one from the Crystallography Open Database"}, "values": {"band_gap_by_r²SCAN0_in_eV": 7.84}, "notes_on_the_results": {"notes": ["Band gap (r²SCAN0): 7.84 eV, indirect, from Γ to X. The least direct gap is 8.35 eV, at Γ. r²SCAN's own gap is 5.77 eV, and its least direct gap is 6.20 eV."]}, "run_times": {"this_calculation": ["r²SCAN0 single point with band energies (3 atoms, 6×6×6 k-mesh, bands at 1 k-point): 13 s on 16 vCPUs (Intel Xeon)."]}}